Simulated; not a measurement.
{"formula": "RbBiCr4O14", "space_group": "P2_1/c", "property": "point defect", "of": {"defect": "Bi on Rb's site"}, "method": {"name": "HSE06 supercell at one k-point, with the atoms held where r²SCAN left them after a search in PBEsol, and corrected for its size", "program": "VASP 6.6.1, with our DFT code for the band gap and the permittivities, and pydefect 0.10.1 for the correction"}, "notes": ["Charges from +4 to −2 were calculated, in a supercell of 160 atoms whose images lie 12.0 Å apart. There, at one mean-value k-point, away from Γ, VASP relaxed 27 defect structures with PBEsol, and then, with r²SCAN, the best at each charge that the defect held. A relaxation stops, often at its first step in the second functional, once it is predicted to gain under 4 meV more in the first or 8 meV in the second, and that gain is counted. One that runs out of steps may have up to 50 meV left. The size correction (after Kumagai and Oba) uses a static permittivity of 8 to 22 by axis.", "Each charge's spin was chosen at a k-point that splits degenerate levels, and in PBEsol unless another came close there, so a higher one may be the true one. Only the nearest neighbours are listed, so longer bonds may be left out.", "In such a compound of Bi and Cr, HSE06's gap may be too wide as well as too narrow, and the levels' depths err with it."], "caution": "Some of these results are doubtful; see the notes after them.", "structure": {"cell": {"a": 8.88, "b": 17.04, "c": 8.3, "beta": 91.71}, "sites": [["Rb", "4e", -0.0029, 0.1234, 0.2639], ["Bi", "4e", 0.4913, 0.1245, 0.2911], ["Cr", "4e", 0.2341, 0.0518, 0.6315], ["Cr", "4e", 0.2695, 0.7033, 0.8377], ["Cr", "4e", 0.2846, 0.1845, 0.9159], ["Cr", "4e", 0.2984, 0.5589, 0.5871], ["O", "4e", 0.0566, 0.0476, 0.6387], ["O", "4e", 0.1267, 0.7066, 0.9466], ["O", "4e", 0.126, 0.2217, 0.8736], ["O", "4e", 0.1637, 0.5176, 0.4907], ["O", "4e", 0.2243, 0.6444, 0.6706], ["O", "4e", 0.2794, 0.1, 0.4705], ["O", "4e", 0.3035, 0.5369, 0.1335], ["O", "4e", 0.2933, 0.1607, 0.1086], ["O", "4e", 0.308, 0.7071, 0.2755], ["O", "4e", 0.3096, 0.1007, 0.7994], ["O", "4e", 0.3663, 0.5016, 0.7269], ["O", "4e", 0.4099, 0.6643, 0.9348], ["O", "4e", 0.4172, 0.2449, 0.8711], ["O", "4e", 0.4299, 0.5839, 0.4642]], "relaxed_in": "r²SCAN", "starting_structure": "a measured one from the Crystallography Open Database"}, "values": {"host_band_gap_eV": 3.42, "stable_charges": null, "transition_levels": [{"charges": "+2/+1", "above_valence_band_eV": 2.12, "below_conduction_band_eV": 1.31}, {"charges": "+1/-1", "above_valence_band_eV": null, "below_conduction_band_eV": null}]}, "ground_state": {"method": "r²SCAN", "program": "our DFT code", "energy_above_hull_meV_per_atom": 1, "magnetic_order": "none"}, "notes_on_the_results": {"notes": ["VASP then ran HSE06 on five of the defect's structures and on the perfect cell, with the atoms held. Those are the states that were stable in r²SCAN or might become so, and the hybrid hasn't tested any other charge. The valence-band top is the perfect cell's highest level, moved by r²SCAN's step from its k-point to the true top, and the gap of 3.4 eV is HSE06's by our DFT code. These values leave out spin–orbit coupling, which narrows the ground state's gap by 0.06 eV.", "The study in r²SCAN has these doubts. At a charge of −1, but for the move of the conduction-band bottom to HSE06's, electrons are bound hardly more deeply than in the perfect crystal, if at all, and may lie on the host. So that charge isn't counted. By this method an electron also traps itself in the perfect crystal, by 0.63 eV, so no more than the rest of its depth binds it to the defect. Whether a charge more negative than +1 is stable isn't known, since that turns on an energy that this method can't give. The hybrid ran only on its structures, so a level beside a charge of −1 isn't settled here either.", "As the Fermi level rises through the gap, the defect's charge seems to go from +2 to +1, then −1. (+2/+1) lies 2.12 eV above the valence-band top and 1.31 eV below the conduction-band bottom. (+1/−1) isn't settled, and came out 2.48 eV above the valence-band top and 0.95 eV below the conduction-band bottom. It takes more than one electron at once, but there the charge 0 lies 0.07 eV higher, so near that a negative U isn't shown.", "Counting from the valence-band top, the study from r²SCAN's energies, in the same gap, has (+2/+1) at 2.21 eV; (+1/−1) unsettled at 2.89 eV. That study's energy at a charge of +1 isn't plain r²SCAN's, whose self-interaction tends to spread a carrier. The trapped electron's energy is taken from its orbital, as calculated in the same structure without that carrier. Not all of that study's levels are settled.", "At a charge of +2, it has 8 O at 2.24 to 3.46 Å, where Rb had 11 O at 3.01 to 3.65 Å (of which 3 O are now 3.77 to 3.97 Å away), and lies 0.5 Å off the site, and 4 O atoms have moved 1.2 to 1.3 Å off their sites. At a charge of +1, with one unpaired electron and 75% of the atoms' spin on one Cr, it has 8 O at 2.20 to 3.45 Å, where Rb had 11 O at 3.01 to 3.65 Å (of which 3 O are now 3.80 to 4.10 Å away), and lies 0.7 Å off the site, and 4 O atoms have moved 1.2 to 1.3 Å off their sites. At a charge of −1, with three unpaired electrons and 83% of the atoms' spin on two Cr, it has 6 O at 2.16 to 3.20 Å, where Rb had 11 O at 3.01 to 3.65 Å (of which 5 O are now 3.30 to 4.50 Å away), and lies 1.1 Å off the site.", "At a charge of 0, HSE06 leaves a force of 1.3 eV/Å, net of any in the perfect cell, on an atom of a localised state that misses being stable by 0.07 eV, so that state might gain up to some tenths of an eV by relaxing. With self-interaction taken out, the study in r²SCAN traps an electron 1.21 eV from the conduction-band bottom, at a charge of +1. Methods can differ by half an eV or more on such a carrier, even on one structure.", "The remaining notes are on the crystal's structure and ground state.", "Without spin–orbit coupling, a wide gap in r²SCAN of an oxide of Bi is typically within about 10% of the measured edge of absorption."], "on_the_method": {"known_error": "This sort of defect wasn't checked systematically, but donors' levels deeper than 0.1 eV were 0.3 eV from measured ones on average, and anion vacancies' 0.5 eV."}}, "run_times": {"this_property": ["Our DFT code, r²SCAN single point (80 atoms, 8 k-points): 13 s on 16 vCPUs (AMD EPYC).", "Our DFT code, HSE06 single point with band energies (80 atoms, 4 k-points, bands at 3 k-points): 6.7 min on 32 vCPUs (AMD EPYC).", "Our DFT code, r²SCAN single point with band energies (80 atoms, 16 k-points, bands at 4 k-points): 65 s on 16 vCPUs (Intel Xeon).", "Our DFT code, r²SCAN DFPT Γ-point phonons, permittivity and Born charges with their ground state (80 atoms, 18 k-points, further k-points of its own for the field's response): 21 min on 16 vCPUs (AMD EPYC).", "pydefect, finite-size charge corrections, 36 runs: 2 to 11 s each on 4 vCPUs, summing to 2.0 min.", "Its runs, timed or not, include those on the perfect crystal, and the semilocal search for the defect's structures."]}}